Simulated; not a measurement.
{"material": "amorphous SiO₂/largely crystalline HfO₂ with an oxide layer of 50% Sr and 50% V", "family": "dipole layers between amorphous silica and largely crystalline hafnia", "design": {"dopant": "V", "codopant": "Sr", "share": 50}, "added_cations_1e14_per_cm2": {"Sr": 3.63, "V": 3.63}, "method": "Learned potentials made this structure. NEP89 quenched the two films, and PET-MAD relaxed them, and then, with every mass set to 25 u, melted the middle of the stack at 5000 K, held it at 3200 K for 4.5 ps, cooled it to 1400 K in 9 ps and then to 100 K, and relaxed it. r²SCAN at 500 eV (PAW, Γ point, dipole correction) then relaxed it for up to 12 steps, towards 0.12 eV/Å. Atoms tagged 0 stayed where the potentials put them, and those tagged 2 moved as one body. The undoped stacks' and crystalline oxides' values were calculated beforehand in the DFT code, with the same PAW files. A threshold shift is the vacuum step of a blank, which is the same stack with a layer of HfO₂, less this stack's.", "check_against_measurements": "This method missed its check: for six elements, differences between mean shifts were 0.32 V off, where 0.25 was allowed and predicting no change gives 0.44. That supports a large change's direction, and not its size. The other quantities are unchecked. Measured with Sr alone, in other stacks: the most negative of five caps of unknown dose (Kirsch et al., Applied Physics Letters, 2008), whose shifts were 0.25 to 0.6 V in size (Sivasubramani et al., VLSI Symposium 2007). No measured shift was compared for V.", "limits": "There is no silicon channel, gate metal or fixed charge, and the layer was put at the interface by hand. The potentials have no explicit long-range electrostatics. PET-MAD's energies favour large dipoles more than r²SCAN's do, so it probably exaggerates differences between layers. The slab's free faces can set its gap. The melt's height is fixed by an assumed volume for each oxide, which the added thickness mostly repeats.", "note": "This is one small glass. Its step scatters from glass to glass by 0.6 to 1.2 V, depending on the layer, so only the mean of many is a prediction. A state's shares are as the DFT code divides it among the atoms, and another division would give other shares.", "zero_of_the_shifts": "The blank only adds HfO₂ to HfO₂, which should shift nothing, yet its vacuum step lies 0.26 ± 0.05 V from that of the stack with no layer, for an unknown cause. So the zero of these shifts is unsure by about that much, and those from the blank were mostly more negative than the measured ones.", "threshold_shift_of_all_cells_V": {"mean": -0.648, "standard_error": 0.08, "cells": 126, "mean_from_the_stack_with_no_layer": -0.387}, "r2SCAN": {"vacuum_step_hafnia_less_silica_eV": -0.861, "slab_gap_eV": 2.715, "highest_filled_state_shares": {"O": 0.93, "Si": 0.05, "Hf": 0.0, "V": 0.0, "Sr": 0.02}, "lowest_empty_state_shares": {"O": 0.24, "Si": 0.0, "Hf": 0.02, "V": 0.73, "Sr": 0.0}, "threshold_shift_V": 0.113, "largest_force_left_eV_per_angstrom": 0.357, "dopants": {"Sr": {"effective_coordination_number": 4.79, "oxygen_bond_angstrom": 2.528, "share_of_its_oxygens_on_Si": 0.13, "share_of_its_oxygens_on_Hf": 0.47}, "V": {"effective_coordination_number": 3.89, "oxygen_bond_angstrom": 1.716, "share_of_its_oxygens_on_Si": 0.06, "share_of_its_oxygens_on_Hf": 0.5}}, "Si_O_Si_bridges": 47, "oxygens_on_one_Si": 2, "O_O_bonds": 0}, "structure_from_the_learned_potentials": {"cell_angstrom": [10.5, 10.5, 29.0], "elements": "O Si Si O Si Si O O O O O O O O Si Si O Si O O Si O Si O O O O O O O O O Si Si Si Si O Si O O O O O O O O O Si Si Si O O Si O Si Si Si O O Si O Si O O O O O O O O Si O O O O Hf O Hf Hf O O Hf O O Hf O O O O O O O O O Hf O O O O Hf Hf O Hf Hf Hf O O Hf O Hf O O Hf Hf Hf O Hf O Hf Hf O Hf O O O O O O O O O O O O Hf O O Hf O O Hf Hf O O V Sr O O O O Sr O O O V O O Sr O O V O O Sr O V", "tags": "0011110101001001111010101000011110000011100111111000010001011110000010012121122121112112222211121212122112222122222112121111111221211112222112121111111111111111111111", "positions_angstrom": [[3.792, 8.636, 7.428], [7.759, 6.128, 5.695], [9.796, 1.051, 9.138], [5.198, 9.712, 11.928], [10.497, 8.703, 8.67], [1.311, 8.654, 11.518], [2.529, 9.743, 5.499], [4.05, 5.321, 9.63], [0.84, 8.974, 7.302], [9.649, 7.34, 8.752], [9.82, 1.981, 7.831], [0.315, 0.647, 5.811], [0.97, 8.682, 9.947], [5.934, 2.507, 5.405], [5.158, 8.145, 8.169], [5.835, 0.685, 11.584], [8.042, 3.457, 11.67], [3.212, 1.089, 8.868], [4.688, 1.762, 11.903], [5.305, 6.587, 7.787], [0.779, 1.144, 11.733], [7.894, 6.068, 7.306], [4.667, 5.392, 11.17], [7.062, 10.428, 5.359], [6.535, 3.083, 9.434], [6.581, 5.103, 5.247], [7.075, 1.338, 7.557], [5.059, 8.904, 5.122], [7.426, 7.683, 5.286], [5.003, 8.317, 9.755], [2.911, 8.486, 11.613], [6.147, 0.592, 10.003], [7.379, 4.175, 10.31], [0.003, 4.905, 5.834], [1.467, 10.311, 6.584], [2.9, 5.617, 5.628], [6.392, 8.9, 7.427], [5.436, 4.038, 5.712], [3.787, 4.125, 11.806], [4.665, 6.623, 12.142], [8.606, 1.509, 10.116], [0.161, 3.307, 5.681], [8.515, 2.015, 5.508], [6.278, 5.143, 10.913], [0.938, 10.104, 12.202], [0.61, 1.213, 10.11], [3.053, 2.405, 9.835], [8.459, 1.887, 11.67], [6.094, 1.657, 8.776], [7.073, 1.446, 5.938], [10.377, 5.223, 7.433], [4.625, 1.343, 8.136], [3.629, 8.592, 5.792], [8.59, 4.932, 9.51], [6.535, 8.962, 5.788], [9.963, 1.967, 6.211], [4.356, 5.309, 8.052], [2.05, 2.046, 12.21], [9.2, 5.596, 5.113], [3.388, 2.624, 11.419], [3.367, 10.354, 9.93], [4.103, 9.168, 10.787], [9.528, 10.001, 8.79], [1.372, 5.433, 5.16], [4.016, 4.548, 5.041], [2.956, 5.472, 7.254], [5.168, 4.098, 7.328], [2.117, 0.875, 7.657], [9.889, 1.707, 12.421], [3.246, 7.139, 5.22], [9.157, 5.873, 8.286], [7.248, 1.015, 12.335], [4.245, 7.442, 23.959], [2.418, 4.023, 18.363], [0.747, 10.256, 23.914], [6.045, 10.406, 19.794], [4.178, 9.191, 20.288], [0.747, 3.636, 22.424], [4.247, 8.888, 22.437], [9.377, 3.97, 18.287], [5.999, 5.051, 21.942], [2.478, 5.341, 19.869], [7.654, 6.398, 20.028], [0.895, 2.962, 16.477], [4.246, 3.635, 22.426], [9.505, 1.43, 18.261], [5.934, 8.815, 18.477], [5.998, 10.301, 21.952], [0.746, 5.001, 23.899], [7.744, 10.255, 23.914], [7.749, 5.002, 23.899], [2.497, 5.05, 21.943], [7.768, 3.871, 20.278], [7.325, 2.635, 16.217], [2.487, 0.126, 19.816], [7.744, 2.198, 23.955], [9.543, 6.682, 18.345], [7.744, 7.442, 23.958], [10.043, 10.471, 15.862], [5.995, 6.297, 23.529], [7.813, 7.852, 18.532], [4.244, 2.196, 23.957], [0.747, 8.889, 22.439], [0.628, 2.708, 18.468], [7.821, 2.579, 18.545], [2.497, 2.521, 22.142], [9.497, 7.775, 22.148], [7.746, 8.888, 22.438], [9.495, 10.301, 21.958], [6.022, 5.124, 19.808], [5.995, 7.774, 22.146], [2.496, 10.302, 21.955], [9.496, 6.296, 23.529], [9.495, 1.054, 23.538], [2.496, 6.297, 23.529], [0.756, 9.18, 20.285], [9.467, 5.293, 19.841], [0.746, 2.198, 23.954], [9.516, 0.101, 19.83], [5.996, 1.05, 23.536], [4.351, 6.421, 19.788], [0.715, 7.881, 18.678], [0.746, 6.449, 20.166], [4.389, 1.176, 19.676], [0.737, 1.198, 20.08], [6.563, 0.827, 17.923], [7.71, 1.186, 20.079], [9.495, 2.522, 22.144], [4.25, 10.254, 23.911], [6.381, 6.153, 17.9], [4.247, 5.001, 23.9], [4.177, 3.923, 20.28], [0.696, 3.934, 20.247], [2.358, 1.467, 18.223], [4.065, 7.98, 18.516], [9.497, 5.05, 21.942], [5.994, 2.522, 22.143], [7.745, 3.637, 22.425], [2.497, 7.776, 22.147], [5.961, 3.532, 18.49], [4.043, 2.763, 18.401], [2.496, 1.052, 23.537], [7.81, 9.136, 20.234], [0.746, 7.442, 23.958], [5.386, 5.965, 16.452], [1.752, 5.255, 16.243], [9.504, 8.392, 14.346], [2.367, 6.692, 18.237], [8.364, 6.418, 12.963], [0.566, 7.439, 12.258], [1.871, 0.898, 15.946], [8.026, 8.295, 16.502], [10.388, 5.73, 14.527], [2.474, 9.265, 18.289], [9.65, 8.906, 16.168], [4.27, 4.734, 16.578], [4.491, 7.44, 16.45], [8.284, 4.336, 14.667], [4.462, 1.897, 16.518], [6.368, 5.791, 15.068], [6.128, 1.354, 16.296], [0.573, 7.993, 16.526], [6.184, 0.227, 15.132], [6.201, 7.728, 13.564], [9.551, 9.214, 18.287], [9.845, 6.965, 13.505]]}, "structure_after_r2SCAN": {"cell_angstrom": [10.5, 10.5, 29.0], "elements": "O Si Si O Si Si O O O O O O O O Si Si O Si O O Si O Si O O O O O O O O O Si Si Si Si O Si O O O O O O O O O Si Si Si O O Si O Si Si Si O O Si O Si O O O O O O O O Si O O O O Hf O Hf Hf O O Hf O O Hf O O O O O O O O O Hf O O O O Hf Hf O Hf Hf Hf O O Hf O Hf O O Hf Hf Hf O Hf O Hf Hf O Hf O O O O O O O O O O O O Hf O O Hf O O Hf Hf O O V Sr O O O O Sr O O O V O O Sr O O V O O Sr O V", "tags": "0011110101001001111010101000011110000011100111111000010001011110000010012121122121112112222211121212122112222122222112121111111221211112222112121111111111111111111111", "positions_angstrom": [[3.792, 8.636, 7.428], [7.759, 6.128, 5.695], [9.753, 1.027, 9.113], [5.161, 9.716, 11.866], [10.469, 8.721, 8.653], [1.26, 8.705, 11.515], [2.529, 9.743, 5.499], [3.989, 5.28, 9.603], [0.84, 8.974, 7.302], [9.662, 7.339, 8.741], [9.82, 1.981, 7.831], [0.315, 0.647, 5.811], [0.902, 8.788, 9.954], [5.934, 2.507, 5.405], [5.158, 8.145, 8.169], [5.804, 0.69, 11.594], [8.028, 3.458, 11.625], [3.21, 1.095, 8.858], [4.654, 1.772, 11.907], [5.305, 6.587, 7.787], [0.741, 1.165, 11.674], [7.894, 6.068, 7.306], [4.583, 5.385, 11.144], [7.062, 10.428, 5.359], [6.542, 3.102, 9.405], [6.581, 5.103, 5.247], [7.075, 1.338, 7.557], [5.059, 8.904, 5.122], [7.426, 7.683, 5.286], [4.978, 8.315, 9.742], [2.851, 8.558, 11.608], [6.126, 0.623, 10.011], [7.349, 4.209, 10.312], [0.003, 4.905, 5.834], [1.467, 10.311, 6.584], [2.9, 5.617, 5.628], [6.392, 8.9, 7.427], [5.436, 4.038, 5.712], [3.697, 4.133, 11.811], [4.499, 6.66, 12.034], [8.586, 1.474, 10.108], [0.161, 3.307, 5.681], [8.515, 2.015, 5.508], [6.18, 5.103, 10.9], [0.895, 10.15, 12.255], [0.584, 1.166, 10.065], [3.032, 2.399, 9.831], [8.423, 1.899, 11.649], [6.093, 1.675, 8.777], [7.073, 1.446, 5.938], [10.377, 5.223, 7.433], [4.625, 1.343, 8.136], [3.629, 8.592, 5.792], [8.562, 4.937, 9.486], [6.535, 8.962, 5.788], [9.963, 1.967, 6.211], [4.356, 5.309, 8.052], [1.999, 2.057, 12.184], [9.2, 5.596, 5.113], [3.358, 2.623, 11.414], [3.338, 10.35, 9.897], [4.066, 9.166, 10.761], [9.461, 9.994, 8.712], [1.372, 5.433, 5.16], [4.016, 4.548, 5.041], [2.956, 5.472, 7.254], [5.168, 4.098, 7.328], [2.117, 0.875, 7.657], [9.869, 1.718, 12.389], [3.246, 7.139, 5.22], [9.157, 5.873, 8.286], [7.226, 1.026, 12.322], [3.473, 7.225, 23.195], [1.682, 3.803, 17.554], [-0.024, 10.039, 23.15], [5.257, 10.143, 19.062], [3.422, 8.963, 19.523], [-0.025, 3.42, 21.66], [3.476, 8.671, 21.673], [8.566, 3.777, 17.486], [5.227, 4.834, 21.179], [1.719, 5.118, 19.086], [6.929, 6.189, 19.322], [-0.003, 2.834, 15.691], [3.474, 3.419, 21.663], [8.755, 1.237, 17.564], [5.173, 8.557, 17.725], [5.227, 10.084, 21.189], [-0.026, 4.785, 23.135], [6.972, 10.039, 23.15], [6.977, 4.786, 23.136], [1.725, 4.833, 21.18], [7.029, 3.664, 19.529], [6.626, 2.35, 15.633], [1.737, -0.093, 19.043], [6.972, 1.981, 23.191], [8.796, 6.476, 17.535], [6.972, 7.226, 23.194], [9.018, 10.447, 15.142], [5.224, 6.081, 22.765], [7.054, 7.629, 17.822], [3.473, 1.979, 23.194], [-0.025, 8.673, 21.676], [-0.12, 2.504, 17.722], [7.039, 2.32, 17.872], [1.725, 2.304, 21.378], [8.725, 7.558, 21.384], [6.975, 8.672, 21.674], [8.723, 10.085, 21.194], [5.266, 4.887, 19.075], [5.224, 7.558, 21.382], [1.724, 10.086, 21.191], [8.724, 6.08, 22.766], [8.723, 0.838, 22.774], [1.724, 6.081, 22.765], [-0.01, 8.964, 19.504], [8.71, 5.104, 19.071], [-0.025, 1.981, 23.19], [8.761, -0.104, 19.11], [5.224, 0.834, 22.772], [3.584, 6.189, 18.995], [-0.035, 7.69, 17.877], [-0.004, 6.244, 19.368], [3.604, 0.946, 18.889], [0.005, 0.993, 19.323], [5.823, 0.546, 17.244], [6.941, 0.948, 19.397], [8.724, 2.306, 21.38], [3.479, 10.037, 23.147], [5.722, 5.866, 17.222], [3.476, 4.785, 23.136], [3.389, 3.709, 19.507], [-0.07, 3.724, 19.45], [1.562, 1.249, 17.396], [3.315, 7.725, 17.714], [8.725, 4.833, 21.178], [5.223, 2.306, 21.379], [6.973, 3.42, 21.661], [1.725, 7.559, 21.383], [5.202, 3.265, 17.814], [3.294, 2.532, 17.605], [1.724, 0.836, 22.773], [7.03, 8.917, 19.49], [-0.025, 7.225, 23.194], [4.816, 5.629, 15.732], [1.414, 4.999, 15.38], [8.642, 8.269, 13.705], [1.597, 6.461, 17.413], [8.388, 6.354, 11.985], [0.519, 7.506, 12.248], [0.913, 0.619, 15.137], [7.214, 8.095, 15.806], [9.891, 5.685, 14.125], [1.754, 9.032, 17.538], [8.812, 8.861, 15.493], [3.727, 4.338, 15.823], [3.85, 7.082, 15.719], [8.316, 4.01, 15.049], [3.771, 1.587, 15.786], [5.972, 5.514, 14.538], [5.438, 1.078, 15.621], [-0.135, 8.159, 15.775], [5.596, -0.099, 14.508], [6.024, 7.824, 13.472], [8.747, 9.024, 17.56], [9.494, 6.91, 13.011]]}, "run_times": ["melt and quench of 2 cells with the learned potential PET-MAD, 64 runs (166 atoms): 2,007 to 5,670 s each on 4 vCPUs (AMD EPYC, Intel Xeon).", "r²SCAN relaxation, 128 runs (166 atoms): 115 to 1,144 s each on 16 vCPUs (AMD EPYC, Intel Xeon).", "HSE06 single point, 4 runs (166 atoms): 723 to 1,045 s each on 16 vCPUs (AMD EPYC, Intel Xeon)."]}